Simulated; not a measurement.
{"formula": "Pd2Au3Bi2", "space_group": "P-1", "property": "plasma frequency and Fermi velocity", "method": {"name": "r²SCAN", "program": "The DFT code and BoltzTraP2 26.3.1", "known_error": "In our tests on 28 metals, its plasma frequencies missed the measured ones by 13% in the median and were mostly too high, most of all in the magnets Fe and FeSn, at 1.7 and 2.6 times the measured."}, "notes": ["BoltzTraP2 interpolated the bands from 6122 irreducible k-points. The sums over the Fermi surface are at 300 K, without spin–orbit coupling. The plasma frequency is Drude's, unscreened. All electrons are taken to have one mean free path λ, which isn't calculated. Correlations that make electrons heavier are left out."], "values": {"plasma_frequency_eV": 4.92, "rms_fermi_velocity_1e5_m_per_s": 6.97, "resistivity_times_mean_free_path_1e-16_ohm_m2": 14.9, "lowest_plasma_frequency_eV": 4.2, "highest_plasma_frequency_eV": 5.37, "resistivity_times_mean_free_path_along_best_axis_1e-16_ohm_m2": 12.9, "resistivity_times_mean_free_path_along_worst_axis_1e-16_ohm_m2": 19.7}, "structure": {"cell": {"a": 4.356, "b": 5.384, "c": 6.703, "alpha": 104.34, "beta": 94.1, "gamma": 107.74}, "sites": [["Pd", "2i", 0.1554, 0.2501, 0.4446], ["Au", "1a", 0, 0, 0], ["Au", "2i", 0.357, 0.6892, 0.8172], ["Bi", "2i", 0.3028, 0.7249, 0.2791]], "relaxed_in": "r²SCAN", "starting_structure": "a calculated one from the Alexandria database"}, "ground_state": {"method": "r²SCAN", "program": "dft", "energy_above_hull_meV_per_atom": 87, "magnetic_order": "none"}, "notes_on_the_results": {"notes": ["The plasma frequency is 5.37 eV at 12° from a, 5.12 at 14° from c and 4.20 at 17° from the normal to the ac plane, with a root mean square of 4.92. On their own k-mesh, these sums have 0.39 states per eV and atom at the Fermi level.", "The resistivity times λ is 12.9 × 10⁻¹⁶ Ω m² at 25° from a, 13.8 at 13° from [101] and 19.7 at 12° from the normal to the ac plane, with a harmonic mean of 14.9."]}, "run_times": {"this_property": ["r²SCAN single point with band energies, 12 runs (7 atoms, 336 k-points): from 9 s (bands at 320 k-points) to 30 s (bands at 1,072 k-points) on 16 vCPUs, summing to 4.1 min.", "BoltzTraP2, band interpolation and Boltzmann transport, 3 runs (7 atoms, 5 bands): from 6 s (266 irreducible k-points) to 37 s (2,143 irreducible k-points) on 4 vCPUs (AMD EPYC), summing to 49 s.", "BoltzTraP2, band interpolation and Boltzmann transport (7 atoms, 5 bands, 6,122 irreducible k-points): 87 s on 32 vCPUs (AMD EPYC).", "Together these used 1.9 vCPU-hours."]}}